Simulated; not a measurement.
{"property": "adsorption energy", "adsorbate": "SiH3(NEt2)", "adsorbate_name": "(diethylamino)silane", "adsorbate_formula": "C4H13NSi", "surface": "bare RuAl(110)", "series": ["Adsorption of the monoaminosilanes on bare RuAl(110), changing the amino group", "Adsorption of SiH3(NEt2) on bare silicides and aluminides, changing the compound"], "definition": "The energy of the slab with one adsorbate, less those of the relaxed clean slab and the free adsorbate, so that a negative one means binding. It has no zero-point, thermal or spin–orbit term.", "method": "Plane-wave PAW DFT, with a dipole correction and Gaussian smearing of 0.2 eV, extrapolated to none. r²SCAN+rVV10 relaxed the slabs at a cutoff of 570 eV with a shifted 2×2 mesh, and their energies are single points with a Γ-centred 3×3 mesh. rev-vdW-DF2 and vdW-DF2 each relaxed the lowest structure and its references again, with no search of its own (so a looser form may be lower in it) and with the slab scaled to its own lattice, at 510 eV (570 for vdW-DF2). The free adsorbate is in a box, at Γ with 0.01 eV of smearing, relaxed from a conformer that the learned potential OrbMol chose. The DFT code's cutoffs are the middle of a smooth edge, and its single points have its search for lower electronic states. The slab's runs have no spin, though r²SCAN+rVV10 would lower the clean one's free energy at this smearing by 0.04 eV by making it magnetic, which is probably an artefact.", "slab": "The slab was cut from the bulk crystal, with 4 atomic layers. The lowest 2 are held at the bulk's places. Its cell has 32 Ru and 32 Al, and one adsorbate on one side, which is 1.00 per nm².", "search": "The learned potential PET-MAD with D3 and another learned potential proposed poses from 240 starts and 48 further moves. DFT took a few steps in 16 trials, and went on to relax 8. The search was for the whole molecule, and didn't look for its reactions, whose products may lie much lower. Starts were put in contact, so a barrier may lie between the gas and a structure here.", "known_errors": "Against 16 measured energies of NH₃ and small organic molecules on Cu, Ag, Au and Pt, r²SCAN+rVV10 failed our check. It missed them by 0.22 eV on average (31% of their mean), always binding too strongly, and changes between like cases by 0.22 eV (42%). The other methods' errors in the energies were 11% in rev-vdW-DF2, 34% in vdW-DF2 and 55% in RPBE (4 cases). None of those adsorbates had Si. Against the RPA on its own structures, on Cu, Ru, Mo and TiN, r²SCAN+rVV10 bound molecules more strongly by 0.42 eV on average (44%, in 38 cases), and atoms and radicals by 0.45 eV (12%, in 17). rev-vdW-DF2 did so by 21% and 13%. In 70 random cases, two searches that were at least as thorough as this one differed by over 0.05 eV in five (by up to 1.2 eV, or about 50%), and in a sixth only one of them found a minimum with the molecule whole. So a lower structure is missed in a few per cent or more. In 25 cases, 1.3 to 2 times the area moved the energy by 0.02 eV on average (1%), and 0.19 at most. On ten metallic faces two more held layers moved CO's and O's energies by 0.06 eV on average (2%), and by 0.13 at most.", "adsorption_energy_eV": {"r²SCAN+rVV10": -0.88, "rev-vdW-DF2": null, "vdW-DF2": -0.68}, "why_null": {"rev-vdW-DF2": "It didn't keep this form in that functional. It is split into C4H12NSi (bonded to the surface's Ru) and H (bonded to the surface's Ru). Within the adsorbate 1 Si–H bond opened."}, "agreement": "The 2 functionals agree on the sign. They span 0.20 eV, or 23% of r²SCAN+rVV10's value.", "lower_product_from_another_start": {"about": "So in r²SCAN+rVV10 the whole adsorbate is at best metastable. The barrier to this wasn't calculated and may be high, and other products may lie lower.", "binding": "It is split into C4H11NSi (bonded to the surface's Al and Ru) and 2 × H (bonded to the surface's Ru). Within the adsorbate 2 Si–H bonds opened.", "energy_from_the_same_zero_eV": {"r²SCAN+rVV10": -4.25, "rev-vdW-DF2": -3.8, "vdW-DF2": -2.04}}, "log10_of_the_desorption_rate_per_s": {"about": "Only an estimate, which takes the binding energy for the barrier. Its prefactor of 1e16 per second is assumed, and could be off by two or three powers of ten. Each 0.1 eV of error in the energy is about another, and r²SCAN+rVV10 mostly binds too strongly, so the true rate is probably higher, and may lie outside the range. A reaction may come first.", "150 °C": {"r²SCAN+rVV10": 6, "range_over_the_functionals": [6, 8]}, "300 °C": {"r²SCAN+rVV10": 8, "range_over_the_functionals": [8, 10]}}, "in_r²SCAN+rVV10": {"geometry": {"about": "A bond here is a distance within 0.4 Å of the sum of two covalent radii, or 0.3 Å with H.", "binding": "1 of its H is bonded to 1 Ru of the surface.", "bonds_to_the_surface": {"adsorbate H (which had bonds to 1 C) to surface Ru": {"ang": [1.95], "bond_index_ICOBI": [0.1]}}, "height_of_its_lowest_C_over_the_outermost_Al_and_Ru_ang": 3.1, "its_most_changed_bonds_free_and_adsorbed_ang": {"C–H": [[1.1, 1.168], [1.091, 1.108], [1.096, 1.108], [1.094, 1.091]], "C–N": [[1.46, 1.428], [1.459, 1.464]], "Si–N": [[1.716, 1.744]]}, "largest_move_in_the_slab_but_for_H_ang": {"Ru": 0.06}, "shortest_distance_to_its_periodic_images_ang": 5.23}, "parts_of_the_energy_eV": {"straining_the_slab": 0.02, "straining_the_adsorbate": 0.18, "between_its_periodic_images_without_the_slab": -0.01, "joining_the_two_in_those_shapes": -1.07}, "rVV10's_term_within_the_whole_eV": -0.49, "bader_charges_e": {"net_on_the_adsorbate's_atoms": 0.05, "at_its_closest_bonds_before_and_after": {"adsorbate H (which had bonds to 1 C)": [-0.03, -0.08], "surface Ru": [-1.84, -1.8]}}, "dipole_of_the_free_adsorbate_debye": 1.23, "work_function_clean_and_covered_eV": [4.82, 4.12], "d_band_centre_of_the_clean_site_from_the_fermi_level_eV": {"Ru": -0.92}, "structure": {"about": "In Å, from the slab's nearest atom, with z along the outward normal.", "cell_ang": [[11.907, 0.0, 0.0], [-5.954, 8.42, 0.0], [0.0, 0.0, 27.0]], "adsorbate": ["Si -0.91 1.65 4.46", "H -1.68 0.90 5.48", "H -1.86 2.10 3.40", "H -0.27 2.83 5.08", "C -1.12 -1.26 3.52", "C 0.09 -0.47 3.04", "N 0.39 0.68 3.82", "C 1.61 1.39 3.45", "C 2.82 0.50 3.23", "H -1.22 -2.17 2.92", "H -2.05 -0.69 3.41", "H -0.99 -1.54 4.56", "H 0.96 -1.12 2.96", "H -0.14 -0.16 1.94", "H 1.83 2.11 4.25", "H 1.45 1.99 2.53", "H 2.74 -0.08 2.29", "H 3.72 1.11 3.16", "H 2.95 -0.22 4.04"], "nearest_atoms_of_the_slab": ["Ru 0.00 0.00 0.00", "Ru 3.01 -0.02 -0.04", "Al 1.50 2.09 -0.09", "Al -1.48 -2.11 -0.08", "Al 1.50 -2.11 -0.07", "Al -1.48 2.10 -0.06", "Al 4.48 2.10 -0.07", "Ru -2.98 0.00 -0.07", "Al 4.48 -2.12 -0.05", "Ru 0.02 4.20 -0.06", "Ru 2.99 4.20 -0.06", "Ru 0.01 -4.22 -0.06"]}}, "as_the_other_functionals_relaxed_it": {"vdW-DF2": {"lattice_longer_by_percent": 2.7, "binding": "Its H is near enough to the surface's Ru for a long or partial bond.", "distance_from_its_H_to_Ru_ang": 2.19}}, "orbital_levels_from_the_vacuum_eV": {"about": "An empty level within 1.2 eV of the vacuum is left out.", "r²SCAN+rVV10": {"free_adsorbate": {"highest_filled": -5.28}}}, "runs_below": "They are those on the slab with its adsorbate, and any that ran out of memory. The references' had like inputs, and are left out with their warnings. The first steps were stopped after six on purpose, which the DFT code can call a failure.", "run_times": ["relaxations with a learned potential, and not DFT (83 atoms): 27 s on one shared H100.", "search for poses with the learned potential PET-MAD-S 1.6.0 and D3 (83 atoms): 1,187 s on 16 vCPUs (AMD EPYC).", "r²SCAN+rVV10 first steps from several poses in the DFT code, 5 runs (83 atoms): 383 to 1,660 s each on 8 vCPUs (AMD EPYC, Intel Xeon).", "r²SCAN+rVV10 relaxation, 8 runs (83 atoms): 122 to 486 s each on 8 vCPUs (AMD EPYC, Intel Xeon).", "r²SCAN+rVV10 single point, 2 runs (83 atoms): 207 to 709 s each on 8 vCPUs (AMD EPYC, Intel Xeon).", "rev-vdW-DF2 relaxation, 2 runs (83 atoms): 137 to 1,136 s each on 8 vCPUs (AMD EPYC).", "rev-vdW-DF2 single point, 2 runs (83 atoms): 70 to 71 s each on 8 vCPUs (AMD EPYC).", "vdW-DF2 relaxation, 2 runs (83 atoms): 248 to 707 s each on 8 vCPUs (AMD EPYC, Intel Xeon).", "vdW-DF2 single point, 2 runs (83 atoms): 84 to 122 s each on 8 vCPUs (AMD EPYC)."]}